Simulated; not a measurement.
{"formula": "CsBe2P3O10", "space_group": "C2/c", "property": "relaxed structure and formation energy", "method": {"name": "r²SCAN", "program": "dft", "known_error": "On oxides and halides in our tests, it missed measured formation enthalpies by 0.07 eV per atom and volumes by 1% on average. Its competing phases and elements may have used any of our builds. Put on one zero, their energies agreed within 0.13 meV per atom in nine of ten, but about one magnetic run in fifty ended in another state."}, "notes": ["A learned potential took the relaxation's first steps, and DFT finished it. No distortion of lower symmetry was looked for, except any that an order of spins or orbitals brings, so the crystal may be unstable against one.", "The hull is built from a list of measured and predicted phases of these elements, in the same method. Most of those were relaxed by a learned potential and then loosely by DFT, which in a few left the potential's cell as it was.", "A label such as P1 counts that element's sites, in the structure's order.", "The formation energy is relative to bcc Cs, hcp Be, black P (measured enthalpies usually start from red P or else from white P, which lies higher) and O₂ molecules.", "Our list of phases has no other structure of this formula, so none was compared.", "The gap in r²SCAN is typically 20 to 30% too narrow, by our tests."], "structure": {"cell": {"a": 12.244, "b": 8.878, "c": 9.027, "beta": 115.51}, "sites": [["Cs", "4e", 0, 0.2073, 0.25], ["Be", "8f", 0.2517, 0.0491, 0.0688], ["P", "4e", 0, 0.6376, 0.25], ["P", "8f", 0.1907, 0.1787, 0.755], ["O", "8f", 0.0554, 0.2539, 0.6597], ["O", "8f", 0.1003, 0.4519, 0.8772], ["O", "8f", 0.1803, 0.0652, 0.8731], ["O", "8f", 0.2119, 0.1093, 0.6176], ["O", "8f", 0.2251, 0.1911, 0.1626]], "relaxed_in": "r²SCAN", "before_relaxation": {"source": "a guess, made by putting other elements into another crystal's structure, and relaxing or resizing it with learned potentials", "space_group": "C2/c", "cell": {"a": 12.293, "b": 8.888, "c": 9.083, "beta": 116.42}, "sites": [["Cs", "4e", 0, 0.2136, 0.25], ["Be", "8f", 0.2498, 0.05, 0.0688], ["P", "4e", 0, 0.6383, 0.25], ["P", "8f", 0.1891, 0.1764, 0.7554], ["O", "8f", 0.0534, 0.2532, 0.6589], ["O", "8f", 0.102, 0.4524, 0.8752], ["O", "8f", 0.1784, 0.0627, 0.8722], ["O", "8f", 0.2089, 0.1071, 0.6179], ["O", "8f", 0.225, 0.1947, 0.16]]}}, "values": {"formation_energy_eV_per_atom": -2.628, "energy_above_hull_meV_per_atom": 0, "cohesive_energy_eV_per_atom": 5.56, "band_gap_eV": 6.49, "gap_is_direct": false, "least_direct_gap_eV": 6.54, "density_g_per_cm3": 3.03, "volume_Å3_per_atom": 13.84, "magnetic_order": "none", "dimensions_of_bonding": 3, "is_polar": false, "nearest_neighbours_Å": {"P–O": 1.5, "Be–O": 1.6, "Cs–O": 3.14}, "neighbours": {"Cs": "12 O at 3.14 to 3.59 Å [4 more O at 4.28 to 4.33 Å]", "Be": "4 O at 1.60 to 1.66 Å [BeO₄ tetrahedron]", "P1 and P2": "4 O at 1.50 to 1.64 Å", "O1": "2 P at 1.59 and 1.64 Å (122° apart) and 1 Cs at 3.49 Å", "O2, O3 and O5": "1 P at 1.50 to 1.51 Å, 1 Be at 1.60 to 1.66 Å and 1 Cs at 3.14 to 3.28 Å", "O4": "1 P at 1.50 Å, 1 Be at 1.61 Å and 2 Cs at 3.33 and 3.59 Å"}, "shortest_distances_of_other_pairs_Å": {"Be–Be": 3.77, "Cs–P": 3.82, "Cs–Be": 3.91}, "lowest_mixture_of_other_formulas": [{"formula": "BeP2O6", "space_group": "P2_1/c", "share_of_atoms": 0.562, "formation_energy_eV_per_atom": -2.503, "structure_is_from": "the Materials Project"}, {"formula": "CsBePO4", "space_group": "Pnma", "share_of_atoms": 0.438, "formation_energy_eV_per_atom": -2.694, "structure_is_from": "the Materials Project"}], "energy_above_that_mixture_meV_per_atom": -41}, "notes_on_the_results": {"notes": ["Through its 4 O, Be shares corners with 4 P. Through its 4 O, P1 shares corners with 2 Be and 2 P (P–O–P 122°). Through its 4 O, P2 shares corners with 3 Be and 1 P (P–O–P 122°). That count leaves out Cs.", "The relaxed crystal is itself among the listed phases, one built by analogy with a form of RbBe₂P₃O₁₀.", "No moments survive from a start with parallel spins.", "The band gap is indirect, from a point near k = (0.28, 0, −0.56) to Γ. The least direct gap lies at Γ. Here k is in the reciprocal axes of the conventional cell."]}, "run_times": {"relaxation_and_ground_state": ["The learned potential PET-MAD, first guess at the structure, which DFT may not use (32 atoms): 17 s on 4 vCPUs (AMD EPYC).", "r²SCAN single point, 2 runs (32 atoms): 12 s (24 k-points, spin-polarised) and 19 s (84 k-points) on 16 vCPUs (Intel Xeon).", "r²SCAN relaxation (32 atoms, 24 k-points, 5 steps): 16 s on 16 vCPUs (Intel Xeon).", "r²SCAN single point with band energies, 2 runs (32 atoms, 24 k-points): 10 s (bands at 80 k-points) and 15 s (bands at 15 k-points) on 16 vCPUs.", "Together these used 20 vCPU-minutes."]}}